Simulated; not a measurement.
{"formula": "CeOs4P12", "space_group": "Im-3", "property": "the elastic constants, and the bulk, shear and Young's moduli", "method": {"name": "small strains, starting from the crystal as relaxed in optB88-vdW", "program": "VASP 6.6.1", "run_in": "optB88-vdW", "as_run": ["VASP strained the relaxed crystal, in optB88-vdW."], "in_general": "The cell is strained slightly along each independent direction, its atoms are relaxed, and the elastic constants are read from the stresses, in the ground state's own method and magnetic order. The moduli are Hill's means for a dense polycrystal at 0 K. They say how a perfect crystal gives at first, and nothing of when it yields or breaks. Our DFT code, VASP or ABINIT gives the forces and stresses, and our own scripts fit the constants to them. Outside our DFT code they also relax the atoms, and they correct VASP's stress for its cutoff."}, "notes": ["VASP strained the relaxed crystal, in optB88-vdW."], "values": {"bulk_modulus_in_GPa": 168, "shear_modulus_in_GPa": 118, "Young's_modulus_in_GPa": 287}, "structure": {"cell": {"a": 8.153}, "sites": [["Ce", "2a", 0, 0, 0], ["Os", "8c", 0.25, 0.25, 0.25], ["P", "24g", 0, 0.1432, 0.3545]], "relaxed_in": "optB88-vdW", "starting_structure": "a calculated one from the Materials Project"}, "notes_on_the_results": {"notes": ["Elastic constants in GPa (atoms relaxed under strains of about 1%): C₁₁ = 332, C₁₂ = 86.1, C₄₄ = 115.", "A polycrystal, by Hill's mean: bulk modulus 168 GPa, shear modulus 118 GPa, Young's modulus 287 GPa, Poisson's ratio 0.22."]}, "run_times": {"this_calculation": ["The learned potential PET-OMat, finite-difference Hessian to precondition DFT's relaxation, 2 runs (17 atoms): 11 to 12 s each on 4 vCPUs (AMD EPYC).", "VASP, optB88-vdW relaxation in a fixed cell for the elastic constants, 2 runs (17 atoms, 8×8×8 k-mesh, 3 steps): 18 to 27 min each on 32 vCPUs (AMD EPYC).", "Together these used 24 vCPU-hours."]}}